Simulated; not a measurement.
{"material": "amorphous Ge₄₉Te₅₁", "family": "selector and phase-change alloys", "design": {"base": "Ge", "second": "Te", "second_percent": 51, "third": null, "third_percent": 0, "fourth": null, "fourth_percent": 0}, "nominal_atomic_percent": {"Ge": 49.0, "Te": 51.0}, "method": "A learned potential (a NEP) cooled 6 melts of about 100 atoms (starting temperature 1200 K) at 0.7 to 2.1 K/ps, under 0.3 GPa, and another, PET-MAD, annealed them. r²SCAN+rVV10 then relaxed each glass's atoms and volume at 0 K. The melts were cooled under a load, which was chosen to bring six trial glasses near their measured densities. So fast a quench leaves more disorder than a real glass has, and the composition may really crystallise or unmix. VASP then calculated the cells in r²SCAN+rVV10 at one k-point, without spin. A cell counts as relaxed if no force is over 0.15 eV/Å. A learned potential proposes how the ions follow a strain or a field, and directions in which it slides are pinned. That can leave one cell's modulus a fifth too high. The moduli are Voigt's averages, an upper bound. Neighbours are counted within 0.4 Å of the sum of their covalent radii but not across four-membered rings, and their means are over the atoms. The mean bond length averages each kind of bond's median. The formation energy is from the elements' crystals and molecules, whose runs had their own cutoff and k-meshes, with no correction. The electrons' responses are plain r²SCAN's. The spectrum is of independent electrons on a finer mesh, with the empty bands raised by HSE06's shift. Tauc's line is fitted where α is 100,000 to 400,000 per cm. The index is at 1550 nm, from that spectrum alone. The index leaves out the defects' absorption, below the Tauc gap or under 0.25 eV in r²SCAN. A nearly gapless cell's index can be a fifth from the others'.", "check_against_measurements": {"summary": "Against measurements on chalcogenide films and glasses, this method's mean error, and its root-mean-square error in a change, were: density 3% low and 4% (32 cases, and 1 with no value); Young's modulus 14% low and 20% (32 cases); index 7% high and 11% (18 cases); dielectric constant κ 4% high and 24% (8 cases, and 2 with no value); Tauc gap 22% low and 29% (27 cases). Over amorphous materials of all sorts, they were 1% high and 2% for 50 bond lengths, and 1% high and 13% for 53 coordination numbers. Between like materials the Tauc gap did no better than predicting no change. There were too few cases to judge dielectric constant κ. No formation energy or thermal conductivity was compared.", "properties": {"density": {"bar": "met", "least_change_taken_as_resolved": "10%"}, "Young's modulus": {"bar": "missed, with an error in a change of 20%, against a bar of 13% and 44% for predicting no change", "least_change_taken_as_resolved": "22%"}, "refractive index": {"bar": "missed, with an error in a change of 11%, against a bar of 3.5% and 22% for predicting no change", "least_change_taken_as_resolved": "13%"}, "mean bond length": {"bar": "missed, with an error in a change of 2.7% among films, against a bar of 2% and 22% for predicting no change", "least_change_taken_as_resolved": "4%"}, "mean coordination number": {"bar": "missed, with an error in a change of 13% (15% among films), against a bar of 10% and 69% for predicting no change", "least_change_taken_as_resolved": "17%"}}, "failed": {"Tauc gap, between like materials": "an error in a change of 29%, against a bar of 9% and 24% for predicting no change"}}, "remarks": ["Tauc's line is fitted to the cells' mean r²SCAN spectrum of independent electrons, raised by that much, where α is 100,000 to 400,000 cm⁻¹."], "caution": "Some of these results are doubtful; see the notes after them.", "density_g_per_cm3": {"mean": 5.524, "standard_error": 0.034, "cells": 5}, "youngs_modulus_gpa": {"mean": 29.996, "standard_error": 1.546, "cells": 5}, "refractive_index": {"mean": 4.73, "standard_error": 0.099, "cells": 4}, "static_dielectric_constant": {"mean": 29.006, "standard_error": 0.981, "cells": 2}, "tauc_gap_ev": {"mean": 0.346, "standard_error": 0.087, "cells": 4}, "mean_coordination": {"mean": 2.988, "standard_error": 0.021, "cells": 5}, "mean_bond_length_angstrom": {"mean": 2.698, "standard_error": 0.013, "cells": 5}, "formation_energy_ev_per_atom": {"mean": 0.065, "standard_error": 0.003, "cells": 5}, "reuss_lower_bound_on_youngs_modulus_gpa": 27.599, "neighbours": {"Ge": {"Ge": {"number": 0.963, "median_distance_angstrom": 2.563}, "Te": {"number": 2.559, "median_distance_angstrom": 2.723}}, "Te": {"Ge": {"number": 2.459, "median_distance_angstrom": 2.723}}}, "spectrum": {"note": "Near and below the gap it includes the defect states that so fast a quench leaves.", "photon_energy_ev": [0.3, 0.8, 1.3, 1.8, 2.3, 2.8, 3.3], "epsilon_2": [16.403, 9.433, 11.995, 14.924, 16.335, 17.639, 17.288]}, "notes_on_the_results": {"remarks": ["2 of the 6 melts showed Bragg peaks at first, and ended amorphous only when cooled again, faster.", "1 of the 6 melts ended with crystallites or stacked layers, and is left out.", "Cell 2 gave no response to a field. Its gap in r²SCAN is under 0.25 eV, which is too narrow for a finite field.", "Cell 4 gave no response to a field. Its gap in r²SCAN is under 0.25 eV, which is too narrow for a finite field.", "HSE06's highest filled and lowest empty levels at Γ, which may be a defect's, lie 0.59, 0.40, 0.68, 0.44 eV apart in the cells. It puts the six levels on each side of the gap 0.25 eV further apart, on average, than r²SCAN does.", "The cells' own indices are 4.801, 4.548, 4.980, 4.669, and those cells' mean density is 5.503 g/cm³.", "These cells' mean spectrum absorbs at the index's wavelength (α is about 80,000 cm⁻¹), so that figure is the real part."]}, "run_times": ["melt and quench on a learned NEP in LAMMPS, and an anneal on PET-MAD-S 1.6, 6 runs (100 atoms): 895 to 1,823 s each on 4 vCPUs (AMD EPYC).", "r²SCAN+rVV10 relaxation in VASP, 5 runs (100 atoms): 539 to 1,268 s each on 16 vCPUs (AMD EPYC, Intel Xeon).", "r²SCAN response to a field in VASP, 2 runs (100 atoms): 1,639 to 1,883 s each on 16 vCPUs (Intel Xeon).", "r²SCAN+rVV10 force constants in VASP, 2 runs (100 atoms): 369 to 578 s each on 16 vCPUs (AMD EPYC, Intel Xeon).", "r²SCAN+rVV10 elastic constants in VASP, 5 runs (100 atoms): 666 to 1,557 s each on 16 vCPUs (AMD EPYC, Intel Xeon).", "HSE06 levels in VASP, 4 runs (100 atoms): 142 to 271 s each on 16 vCPUs (AMD EPYC, Intel Xeon).", "r²SCAN optical spectrum in VASP, 4 runs (100 atoms): 361 to 577 s each on 16 vCPUs (AMD EPYC, Intel Xeon).", "r²SCAN response to a field in VASP, with no result, 2 runs: 49 to 136 s each on 16 vCPUs (AMD EPYC, Intel Xeon)."]}